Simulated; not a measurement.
{"formula": "RbKAu2Te2", "space_group": "P-3m1", "property": "orbital make-up of the electronic states", "method": {"name": "r²SCAN+rVV10, with Löwdin's projections of the states", "program": "our DFT code", "known_error": "In our tests on 61 crystals, our DFT code and VASP agreed within 0.05 eV on a centre and 1 point on a share nine times in ten, but another choice of orbitals often changes a share by 10 to 60% of itself, and typically moves a centre by 0.1 eV, or by 0.3 for an early metal's d and 0.7 for a metal's p."}, "notes": ["Our DFT code projects the states on free atoms' orbitals, made orthogonal by Löwdin's method, and our own script averages over energy, so counts and shares are approximate.", "A shell's centre is the mean energy of the middle 80% of its filled states, over all its element's atoms, and its marks are the means around their 10% and 90% points. Its count includes its share of the bonds, so a formally empty shell has one too.", "Energies are from the Fermi level, and states are counted down to −12 eV, or −17 for Rb 4p, K 3p, Te 5s and Te 5p. A shell may have gaps between its marks, so its centre is a mean and needn't be a level. Weight in a distant band can pull a mark far out, and the centre too.", "Densities of states are of both spins, and are converged to about 5%, except beside narrow peaks and in dips. Those at the Fermi level are averaged over about 0.1 eV, so beside a steep edge they take in its tail.", "The empty d shells of Rb and K aren't projected on, though those of Ca, Sr and Ba are. So the other atoms' figures take in part of that weight, and can read up to about a fifth higher than they would beside one of those three.", "The rest of the states lies in shells that aren't named, such as most elements' outer s, or in no orbital, as between the atoms. Most metals' empty p shells aren't projected on, so their neighbours' counts and shares take in part of that weight.", "These states are calculated without spin–orbit coupling, which would split Au 5d, Rb 4p and Te 5p."], "caution": "The crystal's structure or ground state is in some doubt; see the notes after the results.", "values": {"filled_shells": {"Rb 4p": {"electrons_per_atom": 6.0, "centre_eV": -11.92, "lower_mark_eV": -12.3, "upper_mark_eV": -11.5}, "K 3p": {"electrons_per_atom": 6.0, "centre_eV": -14.64, "lower_mark_eV": -14.7, "upper_mark_eV": -14.6}, "Au 5d": {"electrons_per_atom": 9.8, "centre_eV": -4.39, "lower_mark_eV": -5.6, "upper_mark_eV": -2.9}, "Te 5s": {"electrons_per_atom": 1.8, "centre_eV": -11.83, "lower_mark_eV": -12.4, "upper_mark_eV": -7.9}, "Te 5p": {"electrons_per_atom": 4.8, "centre_eV": -3.15, "lower_mark_eV": -5.9, "upper_mark_eV": -1.3}}, "states_at_the_fermi_level_per_eV_per_atom": 0.02, "mean_states_per_eV_per_atom_in_ranges_from_the_fermi_level": {"−1.5 to 0 eV": 0.22, "−0.3 to 0 eV": 0.081, "0 to 0.3 eV": 0.008, "0 to 1.5 eV": 0.055}, "shares_at_the_fermi_level_percent": {"Te 5p": 66, "Au 5d": 26, "the rest": 8}, "states_at_the_fermi_level_per_eV_per_atom_of_its_element": {"Au 5d": 0.016, "Te 5s": 0.0, "Te 5p": 0.039}}, "structure": {"cell": {"a": 4.702, "c": 9.881}, "sites": [["Rb", "1a", 0, 0, 0], ["K", "1b", 0, 0, 0.5], ["Au", "2d", "1/3", "2/3", 0.2609], ["Te", "2d", "1/3", "2/3", 0.7411]], "relaxed_in": "r²SCAN+rVV10", "starting_structure": "a calculated one from the Alexandria database"}, "ground_state": {"method": "r²SCAN+rVV10", "program": "our DFT code", "energy_above_hull_meV_per_atom": 2, "magnetic_order": "none"}, "notes_on_the_results": {"notes": ["Within 1.5 eV of the Fermi level the density of states, per eV and atom and averaged over about 0.1 eV, is highest (1.21) at the lower end of that range. Within 1.5 eV of the Fermi level it is lowest (0.006) at +0.10 eV.", "The remaining notes are on the crystal's structure and ground state.", "The ground state's bands, in r²SCAN+rVV10, touch or overlap only slightly, and that functional can close a real gap."]}, "run_times": {"this_property": ["Our DFT code, r²SCAN+rVV10 single point with density of states (6 atoms, 324 k-points, 1,792-point k-mesh for the density of states): 24 s on 16 vCPUs (Intel Xeon)."]}}